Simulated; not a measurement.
{"formula": "Sr2AuSb", "space_group": "Fm-3m", "property": "Seebeck coefficient against doping and temperature", "of": {"carriers": "holes"}, "method": {"name": "Boltzmann equation at a constant relaxation time, on r²SCAN's bands with spin–orbit coupling and without rVV10", "program": "The DFT code and BoltzTraP2 26.3.1", "known_error": "In our tests on 18 doped crystals with gaps under 1 eV in r²SCAN, it missed 76 measured coefficients by 24 μV/K in the median, and nine in ten by under 100."}, "notes": ["BoltzTraP2 interpolated the bands from 303 k-points that symmetry leaves distinct, and misses further points near the edges by about 1 meV.", "Each mass is that of one parabolic band with as many holes and the same conductivity or Seebeck coefficient. Those are of the holes alone, and count the undoped crystal's own among them.", "While one sign of carrier conducts, the coefficient depends on how the relaxation time changes with energy, and not on its length. The second set of values has scattering in proportion to the density of states, which in doped crystals missed measurements by more, nearly always falling short, and sometimes had the wrong sign.", "Doping only moves the Fermi level in the static crystal's bands, which is crude at 10²¹ per cm³. Phonon drag and polarons are left out, and whether the crystal can be so doped or so heated isn't calculated.", "The remaining notes are on the crystal's structure and ground state.", "Without spin–orbit coupling, a narrow gap in r²SCAN+rVV10 of a compound of Sb, Te, Hg or Tl can be too wide as well as too narrow.", "With spin–orbit coupling a gap in r²SCAN+rVV10 is usually too narrow, so it needn't be nearer the real one than the gap without."], "caution": "Some of these results are doubtful; see the notes after them.", "structure": {"cell": {"a": 7.834}, "sites": [["Sr", "8c", 0.25, 0.25, 0.25], ["Au", "4a", 0, 0, 0], ["Sb", "4b", 0.5, 0.5, 0.5]], "relaxed_in": "r²SCAN+rVV10", "starting_structure": "a calculated one from the Materials Project"}, "values": {"net_doping_per_cm3": [1e+18, 1e+19, 1e+20, 1e+21], "seebeck_coefficient_microvolt_per_K": {"300 K": [466, 271, 110, 51], "600 K": [564, 382, 203, 89], "900 K": [155, 408, 268, 116]}, "seebeck_coefficient_with_scattering_by_density_of_states_microvolt_per_K": {"300 K": [410, 218, 58, 24], "600 K": [491, 305, 123, 43], "900 K": [232, 340, 180, 68]}, "conductivity_over_relaxation_time_1e18_per_ohm_m_s": {"300 K": [0.16, 1.6, 13, 91], "600 K": [0.13, 1.3, 12, 89], "900 K": [0.48, 1.2, 10, 86]}, "undoped_seebeck_coefficient_microvolt_per_K": {"600 K": 67, "900 K": 52}, "undoped_seebeck_coefficient_with_scattering_by_density_of_states_microvolt_per_K": {"600 K": 142, "900 K": 165}, "undoped_conductivity_over_relaxation_time_1e18_per_ohm_m_s": {"600 K": 0.024, "900 K": 0.45}, "undoped_carriers_of_each_sign_per_cm3": {"600 K": 1.1e+17, "900 K": 2.4e+18}, "fermi_level_below_the_valence_band_top_eV": {"300 K": [-0.08, -0.02, 0.08, 0.27], "600 K": [-0.22, -0.1, 0.04, 0.26], "900 K": [-0.31, -0.21, -0.02, 0.24]}, "conductivity_mass_in_electron_masses": {"300 K": [0.17, 0.18, 0.21, 0.31], "600 K": [0.22, 0.22, 0.24, 0.32], "900 K": [0.26, 0.26, 0.27, 0.33]}, "seebeck_mass_in_electron_masses": {"300 K": [0.81, 0.81, 0.87, 1.7], "600 K": [0.97, 0.98, 1.1, 1.6], "900 K": [1.2, 1.2, 1.2, 1.4]}, "highest_power_factor_over_relaxation_time_1e10_W_per_m_K2_s": {"300 K": 24, "600 K": 72, "900 K": 120}, "doping_at_that_power_factor_per_cm3": {"300 K": 8e+20, "600 K": 8e+20, "900 K": 7e+20}, "seebeck_coefficient_at_that_power_factor_microvolt_per_K": {"300 K": 56, "600 K": 99, "900 K": 135}, "with_a_coefficient_of_at_least_100_microvolt_per_K": {"highest_power_factor_over_relaxation_time_1e10_W_per_m_K2_s": {"300 K": 16, "600 K": 72}, "doping_at_that_power_factor_per_cm3": {"300 K": 6e+19, "600 K": 8e+20}, "seebeck_coefficient_at_that_power_factor_microvolt_per_K": {"300 K": 140, "600 K": 101}}, "gap_of_these_bands_eV": 0.67}, "ground_state": {"method": "r²SCAN+rVV10", "program": "dft", "energy_above_hull_meV_per_atom": 16, "magnetic_order": "none"}, "notes_on_the_results": {"notes": ["The undoped crystal's own electrons and holes change the coefficient by 10 μV/K or more up to 10¹⁸ per cm³ at 600 K and up to 10¹⁹ at 900 K, and the second set's often at heavier doping and lower temperature too. Those values hang on the gap, and on giving electrons and holes the same relaxation time. r²SCAN usually makes a gap too narrow. HSE06 gives these bands a gap of 0.70 eV.", "The bands have a gap of 0.67 eV, against a gap of 0.82 eV without spin–orbit coupling.", "Within 0.3 eV of their top, the valence bands have maxima at L (4 valleys). Valleys with a barrier of under 15 meV between them count as one.", "The undoped values hang on the gap, and the coefficient above all on the assumption that electrons and holes have the same relaxation time. At 300 K the gap is too wide for the sums to give them.", "The highest power factor is sought among the dopings of 10¹⁷ to 10²¹ per cm³ that give the coefficient the carriers' own sign, and leave the Fermi level within 0.5 eV of the gap. At 300 and 600 K its coefficient is under 100 μV/K in size, so the carriers' own conduction of heat would leave a poor thermoelectric."]}, "run_times": {"this_property": ["r²SCAN single point, 2 runs (4 atoms): 5 s (4×4×4 k-mesh) and 6 s (7×7×7 k-mesh) on 4 vCPUs (AMD EPYC).", "r²SCAN single point with band energies, 5 runs (4 atoms, 6×6×6 k-mesh): from 7 s (bands at 19 k-points) to 8 s (bands at 49 k-points) on 4 vCPUs (AMD EPYC), summing to 39 s.", "r²SCAN+SOC single point with band energies (4 atoms, 6×6×6 k-mesh, bands at 20 k-points): 13 s on 4 vCPUs (Intel Xeon).", "r²SCAN+SOC single point with band energies, 3 runs (4 atoms, 6×6×6 k-mesh): from 8 s (bands at 119 k-points) to 27 s (bands at 76 k-points) on 16 vCPUs, summing to 43 s.", "BoltzTraP2, band interpolation and Boltzmann transport (4 atoms, 5 bands, 303 irreducible k-points): 11 s on 4 vCPUs (AMD EPYC).", "BoltzTraP2, band interpolation and search for valleys (4 atoms, 5 bands, 303 irreducible k-points): 10 s on 4 vCPUs (AMD EPYC).", "Together these used 17 vCPU-minutes."]}}